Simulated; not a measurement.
{"formula": "Bi25FeO40", "space_group": "P23", "property": "dielectric response", "method": {"name": "r²SCAN+U (U = 2.5 eV on Fe) finite displacements for the vibrations and the Born charges, by forces and Berry phases, and HSE06 perturbation theory for the electronic permittivity, at 0 K, in its magnetic order", "program": "dft", "known_error": "In our tests of this method on magnetic insulators in which HSE06 gave a value, most of them with a U, the electronic permittivity was typically 5% from the measured one (12 crystals, whose mean errors reached 10%), and the static one typically 7% (15, many measured at room temperature, whose mean errors reached 21%)."}, "notes": ["Perturbation theory here doesn't take r²SCAN with spin, so the electronic permittivity is HSE06's, on the same structure.", "But for a few atoms, the crystal's cell is nearly 2 copies of a smaller one. The smaller cell's bands and phonon branches are folded into this one's zone, so a gap may be direct, or a state or mode lie at Γ, only by that folding.", "The indices and the reflectance, at normal incidence, hold well below the gap and above the vibrations, and the polarisability is by Clausius and Mossotti's relation.", "Tensors have x along a and y in the plane of a and b, and a Born tensor is that of the atom at its site's listed position, with a row for each direction of the field. An element's sites are numbered in the structure's order.", "The listed frequencies are harmonic, at Γ and transverse, with each degenerate set given once, and a negative one is imaginary. Stability away from Γ wasn't calculated.", "The values leave out spin–orbit coupling.", "The remaining notes are on the crystal's structure and ground state.", "In our tests on oxides, the gap in r²SCAN with a U missed measured ones by 0.5 eV on average, and was about as often too wide as too narrow.", "r²SCAN+U can choose the wrong magnetic order, or give one to a crystal that really has none."], "caution": "Some of these results are doubtful; see the notes after them.", "structure": {"cell": {"a": 10.254}, "sites": [["Bi", "1a", 0, 0, 0], ["Bi", "12j", 0.0165, 0.1799, 0.3239], ["Bi", "12j", 0.1849, 0.4857, 0.6733], ["Fe", "1b", 0.5, 0.5, 0.5], ["O", "4e", 0.1854, 0.1854, 0.1854], ["O", "4e", 0.3926, 0.3926, 0.3926], ["O", "4e", 0.6925, 0.6925, 0.6925], ["O", "4e", 0.8875, 0.8875, 0.8875], ["O", "12j", 0.0113, 0.3676, 0.7428], ["O", "12j", 0.1356, 0.2493, 0.4873]], "relaxed_in": "r²SCAN+U (U = 2.5 eV on Fe)", "starting_structure": "a calculated one from the Materials Project"}, "values": {"static_permittivity": null, "electronic_permittivity": 5.52, "ionic_permittivity": null, "refractive_index": 2.35, "principal_refractive_indices": [2.349, 2.349, 2.349], "birefringence": 0.0, "reflectance_below_the_gap": 0.162, "electronic_polarisability_Å3_per_formula_unit": 155, "static_permittivity_tensor": null, "electronic_permittivity_tensor": [[5.52, 0, 0], [0, 5.52, 0], [0, 0, 5.52]], "born_charges_e": [{"site": "Bi1", "mean": 4.03}, {"site": "Bi2", "mean": 4.18, "tensor": [[4.24, -0.21, -0.16], [0, 3.33, 0.38], [0.01, 0.71, 4.97]]}, {"site": "Bi3", "mean": 4.39, "tensor": [[5.25, 0.15, -0.73], [0.2, 4.4, -0.03], [-0.3, -0.06, 3.52]]}, {"site": "Fe", "mean": 2.79}, {"site": "O1", "mean": -2.86, "tensor": [[-2.86, 0.63, 0.89], [0.89, -2.86, 0.63], [0.63, 0.89, -2.86]]}, {"site": "O2", "mean": -2.86, "tensor": [[-2.86, -0.07, 0.11], [0.11, -2.86, -0.07], [-0.07, 0.11, -2.86]]}, {"site": "O3", "mean": -2.85, "tensor": [[-2.85, 0.66, 0.86], [0.86, -2.85, 0.66], [0.66, 0.86, -2.85]]}, {"site": "O4", "mean": -2.45, "tensor": [[-2.45, -0.16, 0.02], [0.02, -2.45, -0.16], [-0.16, 0.02, -2.45]]}, {"site": "O5", "mean": -2.72, "tensor": [[-3.09, -0.96, 0.18], [-0.41, -3.53, 0.12], [0.1, 0.12, -1.54]]}, {"site": "O6", "mean": -2.75, "tensor": [[-3.73, -0.19, -0.37], [-0.19, -1.56, -0.09], [-0.87, -0.17, -2.95]]}], "infrared_active_frequencies_cm-1": [-19, 32, 38, 46, 50, 59, 65, 76, 84, 86, 90, 101, 102, 104, 109, 116, 121, 126, 129, 134, 174, 176, 188, 195, 205, 219, 226, 249, 265, 274, 283, 298, 325, 333, 355, 368, 372, 433, 450, 462, 477, 495, 526, 549, 554, 571, 596, 610, 627], "permittivity_that_each_adds": null, "other_optical_frequencies_cm-1": [48, 63, 65, 81, 83, 93, 93, 108, 114, 128, 139, 142, 166, 174, 193, 212, 238, 254, 276, 313, 331, 334, 359, 384, 442, 486, 549, 580, 606, 627, 630, 651], "highest_polar_longitudinal_frequency_cm-1": 633}, "ground_state": {"method": "r²SCAN+U", "program": "dft", "energy_above_hull_meV_per_atom": 12, "magnetic_order": "ferromagnetic", "kind_of_order_is_decided_in_this_method": false}, "notes_on_the_results": {"notes": ["The static permittivity is too unsure to count as a result. A polar vibration, at 19i cm⁻¹, is too near zero to tell whether the crystal would distort, since for such a vibration a real frequency under 55 cm⁻¹ can't be told from an imaginary one. From the electrons and the real vibrations alone, the static permittivity would be 48.1. That leaves out a polar vibration that came out imaginary or at zero, so a real crystal's value may be far higher for a field along that vibration's dipole.", "The lowest optical vibration's kinetic energy is 87% Bi and 11% O, and the highest one's 96% O.", "By site, the lowest vibration's kinetic energy is 72% Bi3 and 15% Bi2.", "Where the gap without exact exchange is narrow or closed, as it is here, HSE06's electronic permittivity can be far off.", "For comparison, the crystal was relaxed again and calculated wholly in PBEsol, with a U of 3.5 eV on Fe. Its volume there is 2.2% smaller. Its gap on the k-mesh is then 0.82 eV. That gives a mean electronic permittivity of 6.78 and no firm static one, with the lowest vibration at 18 cm⁻¹. That relaxation, and any run in PBEsol with phonons or Berry phases, count in this record's times, but not in its values.", "The remaining notes are on the crystal's structure and ground state.", "The magnetic order is undecided, since the lowest states are too close to rank with confidence. The spins lie 10.3 Å or more apart and hardly couple, so they would be paramagnetic at all but the lowest temperatures."]}, "run_times": {"this_property": ["r²SCAN+U finite-difference Γ-point phonons with their ground state (66 atoms, 3×3×3 k-mesh, spin-polarised): 1.8 min on one H100 GPU.", "r²SCAN+U single point with Berry-phase polarisation (66 atoms, 4×4×4 k-mesh, spin-polarised): 6.9 min on 4 vCPUs (Intel Xeon Platinum 8488C).", "r²SCAN+U single point with Berry-phase polarisation, 22 runs (66 atoms, 4×4×4 k-mesh, spin-polarised): 2.8 to 11 min each on 16 vCPUs, summing to 1.8 h.", "r²SCAN+U single point with Berry-phase polarisation, 12 runs (66 atoms, 4×4×4 k-mesh, spin-polarised): 12 to 14 s each on one H100 GPU, summing to 2.5 min.", "HSE06 single point (66 atoms, 3×3×3 k-mesh, spin-polarised): 9.1 min on 16 vCPUs (AMD EPYC).", "HSE06 DFPT permittivity and Born charges with their ground state (66 atoms, 3×3×3 k-mesh, further k-points of its own for the field's response, spin-polarised): 1.8 h on 32 vCPUs (Intel Xeon).", "PBEsol+U single point, 2 runs (66 atoms, spin-polarised): 2.2 min (3×3×3 k-mesh) and 4.2 min (4×4×4 k-mesh) on 4 vCPUs (Intel Xeon).", "PBEsol+U relaxation (66 atoms, 3×3×3 k-mesh, spin-polarised, 8 steps): 3.9 min on 4 vCPUs (Intel Xeon 6975P-C).", "PBEsol+U relaxation (66 atoms, 54 k-points, spin-polarised, 2 steps): 43 s on 16 vCPUs (Intel Xeon 6975P-C).", "PBEsol+U single point with band energies (66 atoms, 54 k-points, bands at 23 k-points, spin-polarised): 1.9 min on 16 vCPUs (AMD EPYC).", "PBEsol+U single point with band energies (66 atoms, 54 k-points, bands at 30 k-points, spin-polarised): 9 s on one H100 GPU.", "PBEsol+U DFPT Γ-point phonons, permittivity and Born charges with their ground state (66 atoms, 3×3×3 k-mesh, further k-points of its own for the field's response, spin-polarised): 26 min on 16 vCPUs (AMD EPYC 9R45).", "Together these used 99 vCPU-hours and 4.5 min of an H100."]}}